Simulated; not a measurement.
{"formula": "AgGaGeSe4", "space_group": "I-4", "property": "orbital make-up of the electronic states", "method": {"name": "r²SCAN+rVV10, with Löwdin's projections of the states", "program": "our DFT code", "known_error": "In our tests on 61 crystals, our DFT code and VASP agreed within 0.05 eV on a centre and 1 point on a share nine times in ten, but another choice of orbitals often changes a share by 10 to 60% of itself, and typically moves a centre by 0.1 eV, or by 0.3 for an early metal's d and 0.7 for a metal's p."}, "notes": ["Our DFT code projects the states on free atoms' orbitals, made orthogonal by Löwdin's method, and our own script averages over energy, so counts and shares are approximate.", "A shell's centre is the mean energy of the middle 80% of its filled states, over all its element's atoms, and its marks are the means around their 10% and 90% points. Its count includes its share of the bonds, so a formally empty shell has one too.", "Energies are from the valence-band top, and states are counted down to −12 eV, or −17 for Ga 4s, Ga 4p, Ge 4s, Ge 4p and Se 4p. A shell may have gaps between its marks, so its centre is a mean and needn't be a level. Weight in a distant band can pull a mark far out, and the centre too.", "The shares of the highest filled and the lowest empty state are means over any states that are degenerate with them. Those within 0.3 eV can differ, since a flatter band nearby can outweigh that state.", "The rest of the states lies in shells that aren't named, such as most elements' outer s, or in no orbital, as between the atoms. Most metals' empty p shells aren't projected on, so their neighbours' counts and shares take in part of that weight.", "These states are calculated without spin–orbit coupling, which would split Se 4p.", "The remaining notes are on the crystal's structure and ground state.", "r²SCAN+rVV10 puts Cu's and Ag's filled d levels too high, so such a compound's gap is typically 0.6 to 1.1 eV too narrow, and can close."], "caution": "The crystal's structure or ground state is in some doubt; see the notes after the results.", "structure": {"cell": {"a": 5.887, "c": 10.25}, "sites": [["Ag", "2a", 0, 0, 0], ["Ga", "2b", 0, 0, 0.5], ["Ge", "2c", 0, 0.5, 0.25], ["Se", "8g", 0.2343, 0.2349, 0.3615]], "relaxed_in": "r²SCAN+rVV10", "starting_structure": "a calculated one from the Alexandria database"}, "values": {"filled_shells": {"Ag 4d": {"electrons_per_atom": 9.8, "centre_eV": -2.94, "lower_mark_eV": -4.0, "upper_mark_eV": -1.0}, "Ga 4s": {"electrons_per_atom": 1.0, "centre_eV": -7.25, "lower_mark_eV": -13.5, "upper_mark_eV": -3.9}, "Ga 4p": {"electrons_per_atom": 1.7, "centre_eV": null, "lower_mark_eV": null, "upper_mark_eV": -1.3}, "Ge 4s": {"electrons_per_atom": 1.3, "centre_eV": -9.45, "lower_mark_eV": -14.0, "upper_mark_eV": -6.4}, "Ge 4p": {"electrons_per_atom": 2.2, "centre_eV": null, "lower_mark_eV": null, "upper_mark_eV": -2.1}, "Se 4p": {"electrons_per_atom": 4.5, "centre_eV": -2.48, "lower_mark_eV": -5.6, "upper_mark_eV": -0.4}}, "shares_within_0.3_eV_of_the_valence_band_top_percent": {"Se 4p": 78, "Ag 4d": 17, "Ga 4p": 1, "Ge 4p": 1, "the rest": 3}, "shares_within_0.3_eV_of_the_conduction_band_bottom_percent": {"Se 4p": 50, "Ge 4s": 25, "Ga 4p": 4, "Ga 4s": 4, "Ag 4d": 1, "the rest": 15}, "shares_of_the_highest_filled_state_percent": {"Se 4p": 78, "Ag 4d": 19, "the rest": 2}, "shares_of_the_lowest_empty_state_percent": {"Se 4p": 40, "Ge 4s": 20, "Ga 4s": 10, "the rest": 30}}, "ground_state": {"method": "r²SCAN+rVV10", "program": "our DFT code", "energy_above_hull_meV_per_atom": 8, "magnetic_order": "none"}, "notes_on_the_results": {"notes": ["Part of Ga 4p lies far down, among the s bands, which pull its lower mark down to −13.2 eV, and can pull its centre too, which comes out at −5.59 eV, so neither is given as a value.", "Part of Ge 4p lies far down, among the s bands, which pull its lower mark down to −12.9 eV, and can pull its centre too, which comes out at −5.37 eV, so neither is given as a value.", "The remaining notes are on the crystal's structure and ground state.", "The crystal lies 8 meV per atom above another structure of this formula, one from our own calculations in space group I-4 too but with its atoms arranged differently."]}, "run_times": {"this_property": ["Our DFT code, r²SCAN+rVV10 single point with density of states (7 atoms, 5×5×5 k-mesh, 11×11×11 k-mesh for the density of states): 29 s on 16 vCPUs (AMD EPYC)."]}}